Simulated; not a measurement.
{"formula": "SrNiAl3", "space_group": "Pnma", "property": "Bader charges", "method": {"name": "r²SCAN, with Bader's analysis of the density", "program": "our DFT code", "known_error": "In our tests on over 100 crystals, our DFT code's and VASP's mean charges of an element differed by 0.01 e in the median, and by about 0.3 e at most, in perchlorates, where our DFT code's match a calculation with all the electrons."}, "notes": ["Sites are numbered by element in the order of the structure's list, and are given only where an element's atoms differ by 0.05 e or more.", "A Bader charge is not an oxidation state: in a salt it's usually smaller, and in an alloy it also counts how the atoms share the space.", "Our own script averages the atoms' charges, and gives any maximum of the density on a bond between two like atoms of a non-metal or metalloid to those atoms.", "Electrons between the atoms, as in an electride, count as an atom's unless the density has a maximum there."], "values": {"mean_charges_e": {"Sr": 1.21, "Ni": -3.11, "Al": 0.63}, "charges_of_unlike_sites_e": {"Al1": 0.85, "Al2": 0.32, "Al3": 0.74}, "mean_basin_volumes_Å3": {"Sr": 19.1, "Ni": 28.0, "Al": 16.0}}, "structure": {"cell": {"a": 8.281, "b": 4.129, "c": 11.13}, "sites": [["Sr", "4c", 0.1774, 0.25, 0.0058], ["Ni", "4c", 0.1092, 0.25, 0.3574], ["Al", "4c", 0.0504, 0.25, 0.5813], ["Al", "4c", 0.3568, 0.25, 0.731], ["Al", "4c", 0.3798, 0.25, 0.2679]], "relaxed_in": "r²SCAN", "starting_structure": "a calculated one from the Alexandria database"}, "ground_state": {"method": "r²SCAN", "program": "our DFT code", "energy_above_hull_meV_per_atom": 64, "magnetic_order": "none"}, "run_times": {"this_property": ["Our DFT code, r²SCAN single point with Bader charges (20 atoms, 240 k-points): 25 s on 16 vCPUs (AMD EPYC)."]}}